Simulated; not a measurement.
{"formula": "RbIrCl6", "space_group": "R-3m", "property": "Bader charges", "method": {"name": "r²SCAN+rVV10, with Bader's analysis of the density", "program": "our DFT code", "known_error": "In our tests on over 100 crystals, our DFT code's and VASP's mean charges of an element differed by 0.01 e in the median, and by about 0.3 e at most, in perchlorates, where our DFT code's match a calculation with all the electrons."}, "notes": ["A Bader charge is not an oxidation state: in a salt it's usually smaller, and in an alloy it also counts how the atoms share the space.", "Our own script averages the atoms' charges, and gives any maximum of the density on a bond between two like atoms of a non-metal or metalloid to those atoms.", "The values leave out spin–orbit coupling.", "The remaining notes are on the crystal's structure and ground state.", "Without a U, the gap in r²SCAN+rVV10 of a compound with moments on an open d shell can be several times too narrow.", "r²SCAN+rVV10 can choose the wrong magnetic order, or give one to a crystal that really has none."], "caution": "The crystal's structure or ground state is in some doubt; see the notes after the results.", "structure": {"cell": {"a": 9.279, "c": 8.381}, "sites": [["Rb", "3a", 0, 0, 0], ["Ir", "3b", 0, 0, 0.5], ["Cl", "18h", 0.1164, 0.8836, 0.6598]], "relaxed_in": "r²SCAN+rVV10", "starting_structure": "a calculated one, made by putting other elements into a structure from the Materials Project or the Crystallography Open Database and relaxing it with the learned potential PET-OMat"}, "values": {"mean_charges_e": {"Rb": 0.88, "Ir": 1.39, "Cl": -0.38}, "mean_basin_volumes_Å3": {"Rb": 26.1, "Ir": 13.5, "Cl": 28.1}}, "ground_state": {"method": "r²SCAN+rVV10", "program": "our DFT code", "energy_above_hull_meV_per_atom": 35, "magnetic_order": "antiferromagnetic"}, "notes_on_the_results": {"notes": ["The remaining notes are on the crystal's structure and ground state.", "The ground state leaves out spin–orbit coupling, which is strong on Ir, and can change or remove the moments, and with them the order and any gap.", "By the formula's charges, its Ir has four 5d electrons, and in an octahedron spin–orbit coupling usually leaves such an ion with no moment (J = 0). So the real crystal may well have no moments on Ir, and no order of them. In our tests K₂OsBr₆ and Ba₂YIrO₆ kept their moments even with the coupling, though both are really non-magnetic (Warzanowski et al., doi:10.1103/PhysRevB.108.125120, 2023; and Hammerath et al., arXiv:1707.06027, 2017).", "A further run with spin–orbit coupling ended with markedly other moments than the ground state's, which may or may not be the coupling's doing."]}, "run_times": {"this_property": ["Our DFT code, r²SCAN+rVV10 single point with Bader charges (16 atoms, 108 k-points, spin-polarised): 26 s on 16 vCPUs (Intel Xeon)."]}}